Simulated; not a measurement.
{"formula": "Tl3(CO3)F", "space_group": "P6_3/m", "property": "band gap under pressure", "method": {"name": "r²SCAN, from cells of slightly less and more volume with the shape and atoms relaxed, at 0 K", "program": "dft", "known_error": "In our tests of r²SCAN on nine mostly stiff crystals without moments, the gap's dE/d ln V was on average 1.0 eV from the measured one and its dE/dP 7 meV per GPa, though a soft crystal's error per GPa can be many times that."}, "notes": ["The slopes leave out spin–orbit coupling, which can change them.", "The remaining notes are on the crystal's structure and ground state.", "The gap in r²SCAN is typically 20 to 30% too narrow, by our tests.", "With spin–orbit coupling a gap in r²SCAN is usually too narrow, so it needn't be nearer the real one than the gap without."], "caution": "Some of these results are doubtful; see the notes after them.", "values": {"gap_slope_with_pressure_meV_per_GPa": 5.6, "gap_slope_with_log_volume_eV": -0.14, "least_direct_gap_slope_with_log_volume_eV": -2.01, "hydrostatic_bulk_modulus_GPa": 24.9}, "structure": {"cell": {"a": 7.516, "c": 6.011}, "sites": [["Tl", "6h", 0.3367, 0.0848, 0.25], ["C", "2c", "1/3", "2/3", 0.25], ["O", "6h", 0.1732, 0.6879, 0.25], ["F", "2b", 0, 0, 0]], "relaxed_in": "r²SCAN", "starting_structure": "a calculated one from the Materials Project"}, "ground_state": {"method": "r²SCAN", "program": "dft", "energy_above_hull_meV_per_atom": 6, "band_gap_eV": 2.94, "band_gap_with_spin_orbit_eV": 2.8, "magnetic_order": "none"}, "notes_on_the_results": {"notes": ["With 2% less and more volume (steps of 0.02 in ln V), and the shape and atoms relaxed, the pressure changes by +0.54 and −0.46 GPa, which is a bulk modulus of 24.9 GPa. Each 1% of volume changes a by 0.25% and c by 0.50%.", "The r²SCAN gap changes by 0 meV when squeezed and by −5 meV when stretched, so dE/d ln V is −0.14 eV and dE/dP is 5.6 meV per GPa. The two sides differ, so that slope is rough.", "The least direct gap changes by +40 meV when squeezed and by −41 meV when stretched, so its dE/d ln V is −2.01 eV and its dE/dP is 80.8 meV per GPa.", "Its elastic constants didn't settle whether the structure is mechanically stable, and these results are for it with its symmetry kept.", "A slope of under 1 eV in the volume is within the method's error, so even its sign is unsure.", "The remaining notes are on the crystal's structure and ground state.", "The crystal's relaxation began in space group P2_1/m with 16 atoms in the primitive cell, and ended within 0.03 Å of the higher symmetry of space group P6_3/m."]}, "run_times": {"this_property": ["r²SCAN relaxation in a fixed cell, 7 runs (16 atoms, 120 k-points): from 14 s (1 step) to 22 s (5 steps) on 16 vCPUs (AMD EPYC), summing to 2.2 min.", "r²SCAN single point with band energies, 3 runs (16 atoms, 36 k-points, bands at 29 k-points): 16 s each on 4 vCPUs (AMD EPYC), summing to 48 s.", "Together these used 38 vCPU-minutes."]}}